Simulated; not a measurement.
{"series": "Ions by the loss of F from BHₙF, in the gas", "what_changes": "the number of H ligands, n", "about": "These values are gathered from the members' own records, and the series may have further members that aren't given here. A pair of members is compared in the methods that have both. The methods disagree on it if two put it in opposite orders, each by more than any stated margin, and it's otherwise too close to tell if one is within that margin. Signs are counted likewise. A percentage is null where the mean size is within the margin. Agreement between methods doesn't show that they're right.", "quantities": [{"quantity": "the threshold at 0 K of dissociative attachment, with the electron on what is lost, in eV", "methods_and_checks": ["A threshold is the least energy that an electron has to bring for the parts at rest, with no barrier or resonance calculated, and a negative one means that the step gives out energy. Single points in PySCF, in a triple-zeta basis with diffuse functions (quadruple zeta for CCSD(T)), on ωB97X-D3(BJ) structures, with a shared spin–orbit shift and, unless the value is vertical, zero-point energy. A member may never have been made. Each ion has the lowest form that any start reached. Other isomers weren't searched for, and may lie lower. Thresholds of attachment aren't checked against measurements."], "members": [{"member": "e⁻ + BF → B + F⁻", "ωB97M-V": 4.55, "PBE0-D3(BJ)": 4.45, "r²SCAN-D4": 4.44, "B2GP-PLYP-D3(BJ)": 4.36, "CCSD(T)": 4.41}, {"member": "e⁻ + BHF → BH + F⁻", "ωB97M-V": 2.95, "PBE0-D3(BJ)": 3.34, "r²SCAN-D4": 3.52, "B2GP-PLYP-D3(BJ)": 3.08, "CCSD(T)": 2.86}, {"member": "e⁻ + BH2F → BH2 + F⁻", "ωB97M-V": 3.98, "PBE0-D3(BJ)": 3.89, "r²SCAN-D4": 3.83, "B2GP-PLYP-D3(BJ)": 3.86, "CCSD(T)": 3.92}], "agreement": {"margin": 0.05, "all methods": {"on_each_member's_sign": {"agree": 3, "disagree": 0}, "on_each_pair's_order": {"agree": 3, "disagree": 0}}, "PBE0-D3(BJ) against ωB97M-V": {"on_each_member's_sign": {"agree": 3, "disagree": 0}, "on_each_pair's_order": {"agree": 3, "disagree": 0}, "mean_difference": 0.0667, "mean_absolute_difference_as_percent_of_the_mean_size": 5.1, "mean_absolute_difference_in_changes_between_members_as_percent_of_their_mean_size": 30.6}, "r²SCAN-D4 against ωB97M-V": {"on_each_member's_sign": {"agree": 3, "disagree": 0}, "on_each_pair's_order": {"agree": 3, "disagree": 0}, "mean_difference": 0.103, "mean_absolute_difference_as_percent_of_the_mean_size": 7.2, "mean_absolute_difference_in_changes_between_members_as_percent_of_their_mean_size": 45.0}, "B2GP-PLYP-D3(BJ) against ωB97M-V": {"on_each_member's_sign": {"agree": 3, "disagree": 0}, "on_each_pair's_order": {"agree": 3, "disagree": 0}, "mean_difference": -0.06, "mean_absolute_difference_as_percent_of_the_mean_size": 3.8, "mean_absolute_difference_in_changes_between_members_as_percent_of_their_mean_size": 20.0}, "CCSD(T) against ωB97M-V": {"on_each_member's_sign": {"agree": 3, "disagree": 0}, "on_each_pair's_order": {"agree": 3, "disagree": 0}, "mean_difference": -0.0967, "mean_absolute_difference_as_percent_of_the_mean_size": 2.5, "mean_absolute_difference_in_changes_between_members_as_percent_of_their_mean_size": 5.0}}}, {"quantity": "the threshold at 0 K of dissociative ionisation, in eV", "methods_and_checks": ["A threshold is the least energy that an electron has to bring for the parts at rest, with no barrier or resonance calculated, and a negative one means that the step gives out energy. Single points in PySCF, in a triple-zeta basis with diffuse functions (quadruple zeta for CCSD(T)), on ωB97X-D3(BJ) structures, with a shared spin–orbit shift and, unless the value is vertical, zero-point energy. A member may never have been made. Each ion has the lowest form that any start reached. Other isomers weren't searched for, and may lie lower. The check that follows covers only the members that are marked as within it. On 16 measured thresholds of dissociative ionisation (of halomethanes, three hydrides and three carbonyls), ωB97M-V is off by a mean of 0.25 eV (2.1%), which passes the limit of 3% that was set beforehand, as do its trends."], "members": [{"member": "e⁻ + BF → B⁺ + F + 2 e⁻", "ωB97M-V": 16.13, "PBE0-D3(BJ)": 16.32, "r²SCAN-D4": 16.49, "B2GP-PLYP-D3(BJ)": 16.18, "CCSD(T)": 15.99}, {"member": "e⁻ + BHF → BH⁺ + F + 2 e⁻", "ωB97M-V": 16.03, "PBE0-D3(BJ)": 16.09, "r²SCAN-D4": 16.17, "B2GP-PLYP-D3(BJ)": 15.95, "CCSD(T)": 15.99}, {"member": "e⁻ + BH2F → BH2⁺ + F + 2 e⁻", "ωB97M-V": 15.47, "PBE0-D3(BJ)": 15.54, "r²SCAN-D4": 15.66, "B2GP-PLYP-D3(BJ)": 15.42, "CCSD(T)": 15.48}], "agreement": {"margin": 0.05, "all methods": {"on_each_member's_sign": {"agree": 3, "disagree": 0}, "on_each_pair's_order": {"agree": 2, "disagree": 0, "too_close_to_tell": 1}}, "PBE0-D3(BJ) against ωB97M-V": {"on_each_member's_sign": {"agree": 3, "disagree": 0}, "on_each_pair's_order": {"agree": 3, "disagree": 0}, "mean_difference": 0.107, "mean_absolute_difference_as_percent_of_the_mean_size": 0.7, "mean_absolute_difference_in_changes_between_members_as_percent_of_their_mean_size": 19.7}, "r²SCAN-D4 against ωB97M-V": {"on_each_member's_sign": {"agree": 3, "disagree": 0}, "on_each_pair's_order": {"agree": 3, "disagree": 0}, "mean_difference": 0.23, "mean_absolute_difference_as_percent_of_the_mean_size": 1.4, "mean_absolute_difference_in_changes_between_members_as_percent_of_their_mean_size": 33.3}, "B2GP-PLYP-D3(BJ) against ωB97M-V": {"on_each_member's_sign": {"agree": 3, "disagree": 0}, "on_each_pair's_order": {"agree": 3, "disagree": 0}, "mean_difference": -0.0267, "mean_absolute_difference_as_percent_of_the_mean_size": 0.4, "mean_absolute_difference_in_changes_between_members_as_percent_of_their_mean_size": 19.7}, "CCSD(T) against ωB97M-V": {"on_each_member's_sign": {"agree": 3, "disagree": 0}, "on_each_pair's_order": {"agree": 2, "disagree": 0, "too_close_to_tell": 1}, "mean_difference": -0.0567, "mean_absolute_difference_as_percent_of_the_mean_size": 0.4, "mean_absolute_difference_in_changes_between_members_as_percent_of_their_mean_size": 22.7}}}, {"quantity": "the threshold at 0 K of dissociative attachment, with the electron on what remains, in eV", "methods_and_checks": ["A threshold is the least energy that an electron has to bring for the parts at rest, with no barrier or resonance calculated, and a negative one means that the step gives out energy. Single points in PySCF, in a triple-zeta basis with diffuse functions (quadruple zeta for CCSD(T)), on ωB97X-D3(BJ) structures, with a shared spin–orbit shift and, unless the value is vertical, zero-point energy. A member may never have been made. Each ion has the lowest form that any start reached. Other isomers weren't searched for, and may lie lower. Thresholds of attachment aren't checked against measurements."], "members": [{"member": "e⁻ + BF → B⁻ + F", "ωB97M-V": 7.56, "PBE0-D3(BJ)": 7.21, "r²SCAN-D4": 7.15, "B2GP-PLYP-D3(BJ)": 7.49, "CCSD(T)": 7.5}, {"member": "e⁻ + BHF → BH⁻ + F", "ωB97M-V": 6.15, "PBE0-D3(BJ)": 6.18, "r²SCAN-D4": 6.28, "B2GP-PLYP-D3(BJ)": 6.29, "CCSD(T)": 6.1}, {"member": "e⁻ + BH2F → BH2⁻ + F", "note": "The singlet of BH2⁻ lies too close to its triplet to be sure of its spin.", "ωB97M-V": 7.04, "PBE0-D3(BJ)": 6.71, "r²SCAN-D4": 6.63, "B2GP-PLYP-D3(BJ)": 7.07, "CCSD(T)": 7.01}], "agreement": {"margin": 0.05, "all methods": {"on_each_member's_sign": {"agree": 3, "disagree": 0}, "on_each_pair's_order": {"agree": 3, "disagree": 0}}, "PBE0-D3(BJ) against ωB97M-V": {"on_each_member's_sign": {"agree": 3, "disagree": 0}, "on_each_pair's_order": {"agree": 3, "disagree": 0}, "mean_difference": -0.217, "mean_absolute_difference_as_percent_of_the_mean_size": 3.4, "mean_absolute_difference_in_changes_between_members_as_percent_of_their_mean_size": 27.0}, "r²SCAN-D4 against ωB97M-V": {"on_each_member's_sign": {"agree": 3, "disagree": 0}, "on_each_pair's_order": {"agree": 3, "disagree": 0}, "mean_difference": -0.23, "mean_absolute_difference_as_percent_of_the_mean_size": 4.6, "mean_absolute_difference_in_changes_between_members_as_percent_of_their_mean_size": 38.3}, "B2GP-PLYP-D3(BJ) against ωB97M-V": {"on_each_member's_sign": {"agree": 3, "disagree": 0}, "on_each_pair's_order": {"agree": 3, "disagree": 0}, "mean_difference": 0.0333, "mean_absolute_difference_as_percent_of_the_mean_size": 1.2, "mean_absolute_difference_in_changes_between_members_as_percent_of_their_mean_size": 14.9}, "CCSD(T) against ωB97M-V": {"on_each_member's_sign": {"agree": 3, "disagree": 0}, "on_each_pair's_order": {"agree": 3, "disagree": 0}, "mean_difference": -0.0467, "mean_absolute_difference_as_percent_of_the_mean_size": 0.7, "mean_absolute_difference_in_changes_between_members_as_percent_of_their_mean_size": 2.1}}}]}